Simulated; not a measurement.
{"material": "amorphous Hf₂La₂O₇ on Si", "family": "amorphous insulators on silicon, germanium and other cubic channels", "design": {"channel": "Si", "host": "Hf", "guest": "La", "share": 0.5, "nitrogen": 0}, "what": "one periodic stack of amorphous Hf₂La₂O₇ and Si(001), with two interfaces", "formula": "Hf20La20O86Si88", "method": "A stack is periodic, with two abrupt interfaces on Si(001), and has no native oxide, interlayer, hydrogen or fixed charge. The insulator has just enough extra anions to take the electrons of the faces' cut bonds. The insulator was melted and quenched between the faces by the learned potential PET-MAD, with every mass set to 25 u, under restraints that keep the channel whole, its back bonds free of anions, the anions apart and the film unpolarised. Then r²SCAN relaxed it for up to about eight steps at one k-point, with the channel's inner planes held, and lined up the two sides by the potentials at their atoms. The insulator's edges are medians over 6 cells of the glass alone, which PET-MAD quenched and r²SCAN relaxed. They are from PBE0 with 1/ε∞ of exact exchange, in one snapshot of PET-MAD's zero-point and 300 K vibrations. The channel's edges are HSE06's at r²SCAN's lattice, with the valence edge raised as spin–orbit coupling raises r²SCAN's. The code is our DFT code, but for the channel's lattice and spin–orbit shift and the glass's ε∞, which are VASP's.", "check_against_measurements": {"summary": "This method failed its check, against internal photoemission from one group on 12 channels and photoemission from seven groups on silicon. Between channels, a change in the insulator's conduction edge over the channel's valence edge was 0.68 eV off (root mean square), where 0.5 was allowed and predicting no change gives 0.70. A change of insulator was 0.69 eV off for electrons, against 0.64, and 0.87 for holes, against 0.92. Without silica, both were about twice as far off as predicting no change. Against internal photoemission, the conduction edges of insulators other than silica lay 0.5 eV too low on silicon, on average, and 0.5 eV too high on germanium. Barriers for holes were 0.7 eV too high on average, and Al₂O₃'s and HfO₂'s on silicon 0.9 to 2.3 eV too high. Nine of the alloy channels weren't compared, SiGe among them. The channel's gap, which the barrier for electrons subtracts, is unchecked, as are the density, the permittivity and the bonds.", "properties": {}}, "caveats": ["The potential feels no long-range field, and it sets where the ions near the interface end up, and so the interface's dipole. Melting eight pairs again in r²SCAN moved their mean barriers by up to 0.7 eV, and the standard errors leave that out.", "A stack has a gap if r²SCAN gives it over 0.3 eV at its one k-point. The others are averaged in, and the mean is unsound if they are the majority.", "By our own rule, a cell is partly crystallised if its cations' strongest Bragg peak is over half a perfect crystal's. Glassy ones have 0.15 to 0.4 of it, and some lie between.", "The hybrid's gaps of these glasses can miss those of real films by about 2 eV either way. Silica's is 9.9 eV against a measured 8.9 (Afanas'ev and Stesmans, 2000)."], "against_photoemission": "This very pair wasn't compared. In the check's Al₂Hf₂O₇ on Si, the insulator's conduction edge over the channel's valence edge is 0.76 eV below one group's measured value, and the barrier for holes is 1.77 eV above one group's measured value. In the check's AlLaO₃ on Si, the insulator's conduction edge over the channel's valence edge is within 0.1 eV of one group's measured value, and the barrier for holes is 0.36 eV above what follows from that group's gap of the insulator. In the check's HfO₂ on Si, the insulator's conduction edge over the channel's valence edge is 0.65 eV below the median of 3 series of measurements (whose values span 0.1 eV), and the barrier for holes is 1.12 eV above the median of 6 series of measurements (whose values span 0.6 eV). In the check's Hf₀.₇Si₀.₃O₂ on Si, the insulator's conduction edge over the channel's valence edge is 0.37 eV below the median of 2 series of measurements (whose values span 0.5 eV), and the barrier for holes is 1.20 eV above the median of 2 series of measurements (whose values span 0.6 eV). In the check's Hf₀.₉Si₀.₁O₂ on Si, the insulator's conduction edge over the channel's valence edge is 0.25 eV below one group's measured value, and the barrier for holes is 0.63 eV above one group's measured value. In the check's LaLuO₃ on Si, the insulator's conduction edge over the channel's valence edge is 0.12 eV below one group's measured value, and the barrier for holes is 0.21 eV above what follows from that group's gap of the insulator. In the check's LaScO₃ on Si, the insulator's conduction edge over the channel's valence edge is 0.18 eV below one group's measured value, and the barrier for holes is within 0.1 eV of what follows from that group's gap of the insulator. This design may miss by another amount.", "this_stack": {"electron_barrier_ev": 1.723, "hole_barrier_ev": 2.928, "r2scan_gap_at_one_k_point_ev": 1.247}, "mean_of_all_stacks": {"electron_barrier_ev": 1.692, "hole_barrier_ev": 2.958, "percent_with_a_gap": 90.0}, "partly_crystallised": false, "strongest_bragg_peak_of_the_cations": 0.334, "mean_atom_of_the_channel_faces": {"bonds_to_insulator_anions": 2.0, "bonds_to_insulator_cations": 0.0, "bonds_along_the_face": 0.0, "share_with_under_four_bonds": 0.0}, "largest_force_left_ev_angstrom": 0.058, "quench_ps": 13.8, "structure_from_learned_potential": {"lattice_angstrom": [[10.88, 0.0, 0.0], [0.0, 10.88, 0.0], [0.0, 0.0, 30.936]], "sites_fractional": [["Si", 0.9872, 0.9851, 0.4366], ["Si", 0.2645, 0.2565, 0.4389], ["Si", 0.0275, 0.5121, 0.4485], ["Si", 0.2361, 0.7203, 0.4384], ["Si", 0.5282, 0.0133, 0.4376], ["Si", 0.743, 0.2181, 0.4367], ["Si", 0.4831, 0.4625, 0.4405], ["Si", 0.7756, 0.776, 0.4414], ["Si", 0.1235, 0.3731, 0.3981], ["Si", 0.3782, 0.1187, 0.3964], ["Si", 0.1292, 0.8681, 0.3966], ["Si", 0.3811, 0.6145, 0.3964], ["Si", 0.6304, 0.3662, 0.3966], ["Si", 0.8801, 0.1188, 0.3912], ["Si", 0.6313, 0.8702, 0.3942], ["Si", 0.8806, 0.6202, 0.4023], ["Si", 0.002, 0.2529, 0.3516], ["Si", 0.2501, 0.9976, 0.3526], ["Si", 0.998, 0.746, 0.3533], ["Si", 0.2485, 0.4965, 0.3522], ["Si", 0.4996, 0.2481, 0.3517], ["Si", 0.7491, 0.9981, 0.3495], ["Si", 0.4998, 0.7473, 0.3523], ["Si", 0.7523, 0.5017, 0.3547], ["Si", 0.125, 0.125, 0.3077], ["Si", 0.375, 0.375, 0.3077], ["Si", 0.125, 0.625, 0.3077], ["Si", 0.375, 0.875, 0.3077], ["Si", 0.625, 0.125, 0.3077], ["Si", 0.875, 0.375, 0.3077], ["Si", 0.625, 0.625, 0.3077], ["Si", 0.875, 0.875, 0.3077], ["Si", 0.0, 0.0, 0.2638], ["Si", 0.25, 0.25, 0.2638], ["Si", 0.0, 0.5, 0.2638], ["Si", 0.25, 0.75, 0.2638], ["Si", 0.5, 0.0, 0.2638], ["Si", 0.75, 0.25, 0.2638], ["Si", 0.5, 0.5, 0.2638], ["Si", 0.75, 0.75, 0.2638], ["Si", 0.125, 0.375, 0.2198], ["Si", 0.375, 0.125, 0.2198], ["Si", 0.125, 0.875, 0.2198], ["Si", 0.375, 0.625, 0.2198], ["Si", 0.625, 0.375, 0.2198], ["Si", 0.875, 0.125, 0.2198], ["Si", 0.625, 0.875, 0.2198], ["Si", 0.875, 0.625, 0.2198], ["Si", 0.0, 0.25, 0.1758], ["Si", 0.25, 0.0, 0.1758], ["Si", 0.0, 0.75, 0.1758], ["Si", 0.25, 0.5, 0.1758], ["Si", 0.5, 0.25, 0.1758], ["Si", 0.75, 0.0, 0.1758], ["Si", 0.5, 0.75, 0.1758], ["Si", 0.75, 0.5, 0.1758], ["Si", 0.125, 0.125, 0.1319], ["Si", 0.375, 0.375, 0.1319], ["Si", 0.125, 0.625, 0.1319], ["Si", 0.375, 0.875, 0.1319], ["Si", 0.625, 0.125, 0.1319], ["Si", 0.875, 0.375, 0.1319], ["Si", 0.625, 0.625, 0.1319], ["Si", 0.875, 0.875, 0.1319], ["Si", 0.0005, 0.0001, 0.0865], ["Si", 0.2507, 0.249, 0.0853], ["Si", 0.0044, 0.4955, 0.0872], ["Si", 0.2475, 0.7546, 0.0883], ["Si", 0.5027, 0.9985, 0.0886], ["Si", 0.7485, 0.2507, 0.0881], ["Si", 0.5003, 0.4997, 0.0872], ["Si", 0.7513, 0.7496, 0.0861], ["Si", 0.1244, 0.3711, 0.0392], ["Si", 0.3825, 0.1213, 0.0433], ["Si", 0.1287, 0.8801, 0.041], ["Si", 0.3724, 0.6284, 0.046], ["Si", 0.6253, 0.3747, 0.0426], ["Si", 0.8755, 0.1287, 0.0441], ["Si", 0.626, 0.8794, 0.0424], ["Si", 0.8815, 0.6222, 0.0432], ["Si", 0.976, 0.2625, 0.9949], ["Si", 0.2786, 0.985, 0.9968], ["Si", 0.0279, 0.7281, 0.9993], ["Si", 0.2341, 0.5243, 0.0005], ["Si", 0.5234, 0.2273, 0.9988], ["Si", 0.7348, 0.0268, 0.9991], ["Si", 0.4768, 0.7701, 0.0022], ["Si", 0.7742, 0.4759, 0.0003], ["Hf", 0.4182, 0.4161, 0.9123], ["Hf", 0.2724, 0.446, 0.7186], ["O", 0.0425, 0.9173, 0.55], ["O", 0.1914, 0.5498, 0.8358], ["O", 0.9728, 0.4087, 0.841], ["O", 0.7178, 0.3513, 0.6692], ["O", 0.321, 0.9819, 0.8675], ["O", 0.0112, 0.0634, 0.671], ["O", 0.3642, 0.8625, 0.9846], ["O", 0.331, 0.3522, 0.611], ["La", 0.7841, 0.7657, 0.8195], ["La", 0.6851, 0.0325, 0.8772], ["O", 0.5, 0.0064, 0.7669], ["La", 0.8007, 0.398, 0.8907], ["O", 0.6207, 0.7795, 0.8714], ["O", 0.8657, 0.5866, 0.6562], ["La", 0.4218, 0.7976, 0.8965], ["O", 0.8361, 0.3619, 0.7518], ["O", 0.796, 0.2519, 0.4839], ["O", 0.3112, 0.1536, 0.6746], ["O", 0.6548, 0.8498, 0.715], ["Hf", 0.1577, 0.6556, 0.7817], ["O", 0.0472, 0.1918, 0.7654], ["O", 0.1284, 0.6226, 0.9815], ["O", 0.4024, 0.8401, 0.6657], ["O", 0.4503, 0.228, 0.5348], ["O", 0.5227, 0.8608, 0.5635], ["La", 0.8169, 0.9999, 0.5276], ["O", 0.639, 0.078, 0.6743], ["O", 0.4613, 0.2599, 0.9515], ["O", 0.1317, 0.6222, 0.4573], ["Hf", 0.0172, 0.9235, 0.72], ["O", 0.4201, 0.5766, 0.8775], ["O", 0.3122, 0.6029, 0.7476], ["O", 0.634, 0.6347, 0.6554], ["O", 0.5899, 0.4124, 0.8876], ["O", 0.8559, 0.8932, 0.8758], ["Hf", 0.178, 0.2686, 0.6282], ["O", 0.9818, 0.664, 0.8095], ["O", 0.5008, 0.387, 0.8011], ["O", 0.3115, 0.2961, 0.7596], ["La", 0.4209, 0.5722, 0.6302], ["O", 0.6337, 0.1173, 0.4493], ["O", 0.0142, 0.3623, 0.6258], ["O", 0.9987, 0.4584, 0.496], ["O", 0.2341, 0.5369, 0.6637], ["La", 0.5068, 0.2402, 0.6505], ["O", 0.1445, 0.8557, 0.6272], ["O", 0.3659, 0.3684, 0.4512], ["Hf", 0.127, 0.1058, 0.5339], ["O", 0.7217, 0.5311, 0.9561], ["O", 0.3005, 0.7702, 0.482], ["O", 0.0222, 0.0572, 0.4805], ["La", 0.3259, 0.3941, 0.5342], ["O", 0.9748, 0.7806, 0.954], ["O", 0.0617, 0.0885, 0.8489], ["O", 0.5983, 0.2127, 0.7486], ["O", 0.9028, 0.8311, 0.679], ["La", 0.918, 0.2558, 0.6956], ["Hf", 0.4569, 0.1841, 0.7914], ["Hf", 0.9903, 0.9812, 0.6116], ["O", 0.5328, 0.7203, 0.9572], ["O", 0.5264, 0.4942, 0.4899], ["Hf", 0.9111, 0.4941, 0.7877], ["O", 0.3152, 0.294, 0.8821], ["O", 0.5099, 0.9935, 0.9206], ["O", 0.1262, 0.8405, 0.8758], ["Hf", 0.9995, 0.4315, 0.563], ["O", 0.2018, 0.9732, 0.713], ["O", 0.087, 0.7482, 0.7261], ["La", 0.0653, 0.6554, 0.656], ["O", 0.1465, 0.3055, 0.6943], ["O", 0.2184, 0.2147, 0.4861], ["O", 0.7128, 0.7495, 0.4874], ["O", 0.7395, 0.5051, 0.8215], ["O", 0.17, 0.0934, 0.6051], ["O", 0.2785, 0.0952, 0.7916], ["La", 0.6324, 0.4301, 0.7414], ["Hf", 0.3853, 0.1133, 0.9043], ["O", 0.8755, 0.3728, 0.9813], ["La", 0.6519, 0.311, 0.5345], ["Hf", 0.6689, 0.0332, 0.7381], ["La", 0.1648, 0.3347, 0.8264], ["O", 0.0175, 0.934, 0.7854], ["O", 0.6391, 0.1378, 0.9856], ["Hf", 0.1815, 0.9532, 0.8264], ["O", 0.4466, 0.4213, 0.6933], ["O", 0.0912, 0.4825, 0.7574], ["Hf", 0.9149, 0.0924, 0.8042], ["O", 0.5052, 0.1519, 0.8515], ["O", 0.1381, 0.2989, 0.5583], ["La", 0.1893, 0.7733, 0.5484], ["O", 0.3068, 0.4828, 0.9575], ["O", 0.9537, 0.1221, 0.5681], ["O", 0.8785, 0.8861, 0.4533], ["O", 0.7474, 0.9828, 0.801], ["La", 0.7505, 0.742, 0.9351], ["O", 0.0749, 0.5905, 0.5763], ["O", 0.8566, 0.6174, 0.8885], ["O", 0.6454, 0.1001, 0.5564], ["La", 0.506, 0.7265, 0.5084], ["Hf", 0.2852, 0.975, 0.6496], ["La", 0.612, 0.9114, 0.6304], ["Hf", 0.2062, 0.1558, 0.7332], ["La", 0.4334, 0.7992, 0.7472], ["O", 0.7879, 0.9745, 0.9538], ["Hf", 0.4593, 0.0404, 0.5455], ["O", 0.3643, 0.6151, 0.5597], ["O", 0.0077, 0.1942, 0.9507], ["O", 0.2777, 0.9963, 0.5365], ["La", 0.061, 0.6444, 0.8871], ["O", 0.8016, 0.62, 0.7472], ["O", 0.2637, 0.8067, 0.7966], ["Hf", 0.7701, 0.7113, 0.695], ["O", 0.5562, 0.6572, 0.7859], ["O", 0.8577, 0.0681, 0.7366], ["O", 0.4935, 0.9578, 0.4846], ["O", 0.5719, 0.4285, 0.5993], ["Hf", 0.5534, 0.5323, 0.8337], ["O", 0.249, 0.05, 0.9506], ["O", 0.8214, 0.1825, 0.8512], ["O", 0.82, 0.9221, 0.5983], ["Hf", 0.7325, 0.4837, 0.6276], ["O", 0.8148, 0.4345, 0.5715], ["O", 0.4346, 0.0451, 0.6125], ["La", 0.0073, 0.9922, 0.919]]}, "structure_after_r2scan": {"lattice_angstrom": [[10.88, 0.0, 0.0], [0.0, 10.88, 0.0], [0.0, 0.0, 30.936]], "sites_fractional": [["Si", 0.9832, 0.9844, 0.4375], ["Si", 0.263, 0.2579, 0.4389], ["Si", 0.0269, 0.5141, 0.4471], ["Si", 0.2346, 0.721, 0.4373], ["Si", 0.5272, 0.015, 0.4371], ["Si", 0.7422, 0.2183, 0.4377], ["Si", 0.4793, 0.465, 0.4406], ["Si", 0.7728, 0.7762, 0.4413], ["Si", 0.1226, 0.3731, 0.398], ["Si", 0.377, 0.1201, 0.3967], ["Si", 0.127, 0.8696, 0.397], ["Si", 0.3798, 0.6156, 0.3958], ["Si", 0.6294, 0.3678, 0.3978], ["Si", 0.8796, 0.1201, 0.392], ["Si", 0.63, 0.871, 0.3942], ["Si", 0.8796, 0.6218, 0.4023], ["Si", 0.0015, 0.2525, 0.3514], ["Si", 0.2495, 0.998, 0.3526], ["Si", 0.9976, 0.7465, 0.3531], ["Si", 0.248, 0.4958, 0.3519], ["Si", 0.4999, 0.2485, 0.352], ["Si", 0.7494, 0.9987, 0.3497], ["Si", 0.4997, 0.7477, 0.352], ["Si", 0.7518, 0.5016, 0.3546], ["Si", 0.125, 0.125, 0.3077], ["Si", 0.375, 0.375, 0.3077], ["Si", 0.125, 0.625, 0.3077], ["Si", 0.375, 0.875, 0.3077], ["Si", 0.625, 0.125, 0.3077], ["Si", 0.875, 0.375, 0.3077], ["Si", 0.625, 0.625, 0.3077], ["Si", 0.875, 0.875, 0.3077], ["Si", 0.0, 0.0, 0.2638], ["Si", 0.25, 0.25, 0.2638], ["Si", 0.0, 0.5, 0.2638], ["Si", 0.25, 0.75, 0.2638], ["Si", 0.5, 0.0, 0.2638], ["Si", 0.75, 0.25, 0.2638], ["Si", 0.5, 0.5, 0.2638], ["Si", 0.75, 0.75, 0.2638], ["Si", 0.125, 0.375, 0.2198], ["Si", 0.375, 0.125, 0.2198], ["Si", 0.125, 0.875, 0.2198], ["Si", 0.375, 0.625, 0.2198], ["Si", 0.625, 0.375, 0.2198], ["Si", 0.875, 0.125, 0.2198], ["Si", 0.625, 0.875, 0.2198], ["Si", 0.875, 0.625, 0.2198], ["Si", 0.0, 0.25, 0.1758], ["Si", 0.25, 0.0, 0.1758], ["Si", 0.0, 0.75, 0.1758], ["Si", 0.25, 0.5, 0.1758], ["Si", 0.5, 0.25, 0.1758], ["Si", 0.75, 0.0, 0.1758], ["Si", 0.5, 0.75, 0.1758], ["Si", 0.75, 0.5, 0.1758], ["Si", 0.125, 0.125, 0.1319], ["Si", 0.375, 0.375, 0.1319], ["Si", 0.125, 0.625, 0.1319], ["Si", 0.375, 0.875, 0.1319], ["Si", 0.625, 0.125, 0.1319], ["Si", 0.875, 0.375, 0.1319], ["Si", 0.625, 0.625, 0.1319], ["Si", 0.875, 0.875, 0.1319], ["Si", 0.9982, 0.002, 0.087], ["Si", 0.2487, 0.2511, 0.0857], ["Si", 0.0025, 0.4972, 0.0875], ["Si", 0.2457, 0.7566, 0.0885], ["Si", 0.5001, 0.0012, 0.0886], ["Si", 0.7457, 0.253, 0.0881], ["Si", 0.4983, 0.5019, 0.0876], ["Si", 0.7489, 0.7518, 0.0864], ["Si", 0.1218, 0.3728, 0.0396], ["Si", 0.3789, 0.1248, 0.0432], ["Si", 0.1253, 0.8827, 0.0414], ["Si", 0.3705, 0.6303, 0.0464], ["Si", 0.6219, 0.3788, 0.0425], ["Si", 0.8723, 0.1296, 0.0446], ["Si", 0.6235, 0.8816, 0.0425], ["Si", 0.8784, 0.6247, 0.044], ["Si", 0.9722, 0.2644, 0.9962], ["Si", 0.2746, 0.9874, 0.9974], ["Si", 0.0225, 0.7315, 0.0002], ["Si", 0.2296, 0.5285, 0.0018], ["Si", 0.5191, 0.2321, 0.9989], ["Si", 0.7297, 0.0315, 0.9995], ["Si", 0.4728, 0.7728, 0.0028], ["Si", 0.7727, 0.4797, 0.0008], ["Hf", 0.4086, 0.4239, 0.9122], ["Hf", 0.2702, 0.4532, 0.7187], ["O", 0.0382, 0.9221, 0.553], ["O", 0.188, 0.5552, 0.8389], ["O", 0.9641, 0.424, 0.8418], ["O", 0.7069, 0.3585, 0.6672], ["O", 0.3121, 0.9918, 0.8674], ["O", 0.0177, 0.067, 0.6763], ["O", 0.3605, 0.8652, 0.9851], ["O", 0.3218, 0.362, 0.6107], ["La", 0.7704, 0.7729, 0.8192], ["La", 0.6745, 0.0387, 0.8761], ["O", 0.4918, 0.0139, 0.7683], ["La", 0.7907, 0.4074, 0.8887], ["O", 0.6123, 0.807, 0.8735], ["O", 0.858, 0.5838, 0.6605], ["La", 0.4139, 0.8087, 0.8973], ["O", 0.8334, 0.3888, 0.7476], ["O", 0.7934, 0.2488, 0.4857], ["O", 0.302, 0.1612, 0.6731], ["O", 0.652, 0.8614, 0.7138], ["Hf", 0.1621, 0.654, 0.7846], ["O", 0.0403, 0.2068, 0.7657], ["O", 0.1239, 0.6268, 0.983], ["O", 0.4013, 0.8419, 0.6633], ["O", 0.4437, 0.2354, 0.5358], ["O", 0.5249, 0.8688, 0.5626], ["La", 0.8126, 0.0108, 0.5296], ["O", 0.6267, 0.0872, 0.6737], ["O", 0.4561, 0.2685, 0.952], ["O", 0.1314, 0.6234, 0.4578], ["Hf", 0.0444, 0.9044, 0.7178], ["O", 0.4148, 0.5865, 0.8783], ["O", 0.3168, 0.6022, 0.7513], ["O", 0.6318, 0.6498, 0.6531], ["O", 0.5813, 0.4207, 0.8871], ["O", 0.8517, 0.9055, 0.8747], ["Hf", 0.1728, 0.2742, 0.6277], ["O", 0.9823, 0.6767, 0.809], ["O", 0.4866, 0.3953, 0.8005], ["O", 0.3008, 0.2997, 0.758], ["La", 0.4172, 0.5894, 0.6307], ["O", 0.6336, 0.1169, 0.4498], ["O", 0.0128, 0.3763, 0.6251], ["O", 0.9951, 0.4591, 0.4945], ["O", 0.233, 0.5507, 0.6651], ["La", 0.5005, 0.25, 0.6486], ["O", 0.1373, 0.8608, 0.6312], ["O", 0.362, 0.3714, 0.4516], ["Hf", 0.1244, 0.108, 0.5344], ["O", 0.7241, 0.5368, 0.9563], ["O", 0.2989, 0.7734, 0.4808], ["O", 0.0182, 0.0554, 0.4818], ["La", 0.3194, 0.4023, 0.5348], ["O", 0.9677, 0.7835, 0.9548], ["O", 0.0531, 0.0941, 0.8478], ["O", 0.5783, 0.2229, 0.7469], ["O", 0.9082, 0.8311, 0.6796], ["La", 0.9123, 0.2701, 0.6951], ["Hf", 0.4432, 0.1909, 0.7914], ["Hf", 0.9881, 0.9875, 0.6142], ["O", 0.5272, 0.7229, 0.9575], ["O", 0.5203, 0.4987, 0.4904], ["Hf", 0.9059, 0.51, 0.7875], ["O", 0.3042, 0.3023, 0.8823], ["O", 0.5006, 0.0064, 0.9222], ["O", 0.1227, 0.8464, 0.8761], ["Hf", 0.9925, 0.433, 0.5613], ["O", 0.2201, 0.9726, 0.7134], ["O", 0.1018, 0.7351, 0.724], ["La", 0.0567, 0.6482, 0.6519], ["O", 0.1414, 0.3154, 0.6934], ["O", 0.2148, 0.2153, 0.4859], ["O", 0.7084, 0.7446, 0.4868], ["O", 0.7285, 0.5092, 0.8193], ["O", 0.165, 0.0963, 0.6053], ["O", 0.2662, 0.1032, 0.7913], ["La", 0.6256, 0.4327, 0.7412], ["Hf", 0.3759, 0.123, 0.9047], ["O", 0.8718, 0.3743, 0.983], ["La", 0.6451, 0.3228, 0.5331], ["Hf", 0.6569, 0.0466, 0.7373], ["La", 0.1511, 0.3354, 0.8254], ["O", 0.016, 0.9478, 0.7789], ["O", 0.6355, 0.1435, 0.9862], ["Hf", 0.1737, 0.961, 0.8265], ["O", 0.4421, 0.4311, 0.6925], ["O", 0.0892, 0.4863, 0.7602], ["Hf", 0.9027, 0.101, 0.8018], ["O", 0.4947, 0.1606, 0.8515], ["O", 0.1327, 0.3011, 0.5579], ["La", 0.1803, 0.7743, 0.5455], ["O", 0.3007, 0.4882, 0.9583], ["O", 0.9503, 0.1287, 0.5701], ["O", 0.8737, 0.8872, 0.4546], ["O", 0.7434, 0.9847, 0.7988], ["La", 0.7424, 0.7515, 0.9355], ["O", 0.0671, 0.5931, 0.5736], ["O", 0.8402, 0.6316, 0.8855], ["O", 0.6407, 0.1119, 0.5565], ["La", 0.5032, 0.733, 0.5083], ["Hf", 0.2841, 0.9806, 0.6484], ["La", 0.6069, 0.9176, 0.6306], ["Hf", 0.1937, 0.1611, 0.7318], ["La", 0.4254, 0.81, 0.7464], ["O", 0.7824, 0.9806, 0.9539], ["Hf", 0.4566, 0.0475, 0.545], ["O", 0.3538, 0.6262, 0.56], ["O", 0.0035, 0.1974, 0.9517], ["O", 0.2747, 0.9989, 0.5372], ["La", 0.0482, 0.6532, 0.8865], ["O", 0.7977, 0.6416, 0.7492], ["O", 0.257, 0.8148, 0.7963], ["Hf", 0.7681, 0.722, 0.6951], ["O", 0.5505, 0.6762, 0.79], ["O", 0.8259, 0.1221, 0.7404], ["O", 0.4896, 0.9624, 0.4844], ["O", 0.564, 0.4419, 0.5977], ["Hf", 0.5417, 0.5377, 0.8331], ["O", 0.2424, 0.0517, 0.9512], ["O", 0.8119, 0.1915, 0.849], ["O", 0.8171, 0.931, 0.6006], ["Hf", 0.7243, 0.4933, 0.6269], ["O", 0.8089, 0.4412, 0.5715], ["O", 0.43, 0.0518, 0.6115], ["La", 0.9995, 0.9987, 0.9185]]}, "definitions": "The barrier for holes is the channel's valence edge less the insulator's, and that for electrons is the insulator's conduction edge less the channel's. By our own rule, the glass's valence edge passes over one filled level for every 20 anions, which in oxides usually puts it 0.2 to 0.7 eV under the highest, and with nitrogen can put it further. Its conduction edge passes over up to as many empty levels that are spread over fewer than ten atoms.", "run_times": ["r²SCAN and HSE06 on the channel's crystal in our DFT code (8 atoms): 26 s on 16 vCPUs (Intel Xeon).", "melt, quench and vibrations of the glass with PET-MAD, 6 runs (99 atoms): 818 to 2,254 s each on 4 vCPUs (AMD EPYC, Intel Xeon).", "r²SCAN relaxation of the glass in our DFT code, 6 runs (99 atoms): 129 to 934 s each on 16 vCPUs (AMD EPYC, Intel Xeon).", "levels of the glass in our DFT code, once with HSE06 and twice with dielectric-dependent PBE0, 6 runs (99 atoms): 466 to 1,230 s each on 16 vCPUs (AMD EPYC, Intel Xeon).", "melt and quench of the insulator on the channel with PET-MAD, 10 runs (214 atoms): 467 to 1,202 s each on 16 vCPUs (AMD EPYC, Intel Xeon).", "r²SCAN relaxation of the stack in our DFT code, 10 runs (214 atoms): 199 to 460 s each on 16 vCPUs (AMD EPYC, Intel Xeon)."]}